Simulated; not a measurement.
{"formula": "Er3BeCrS7", "space_group": "P6_3", "property": "electronic permittivity and Born charges", "method": {"name": "HSE06 perturbation theory, with the ions held, on the structure from r²SCAN, in its magnetic order", "program": "our DFT code", "known_error": "In our tests of HSE06 on 15 magnetic insulators, beside four in which it gave no value or didn't finish, the electronic permittivity was typically 6% from the measured one, and no crystal's mean error was much over 10%, except in two compounds of Eu, whose values were 20 and 51% too high, but no tested crystal had 4f in the core."}, "notes": ["The structure's stability wasn't tested in HSE06.", "The remaining notes are on the crystal's structure and ground state.", "Er is calculated as trivalent, with its 4f electrons held in the core, so their moment and levels are left out. Its PAW file is pslibrary's, regenerated with an added f projector that was set by agreement with VASP.", "r²SCAN can choose the wrong magnetic order, or give one to a crystal that really has none."], "caution": "Some of these results are doubtful; see the notes after them.", "values": {"electronic_permittivity": null, "refractive_index": null, "principal_refractive_indices": null, "birefringence": null, "reflectance_below_the_gap": null, "electronic_polarisability_Å3_per_formula_unit": null, "electronic_permittivity_tensor": null, "born_charges_e": null}, "structure": {"cell": {"a": 9.484, "c": 5.999}, "sites": [["Er", "6c", 0.1549, 0.3958, 0], ["Be", "2b", "1/3", "2/3", 0.4129], ["Cr", "2a", 0, 0, 0.3344], ["S", "2b", "1/3", "2/3", 0.764], ["S", "6c", 0.099, 0.2291, 0.5907], ["S", "6c", 0.0999, 0.5791, 0.2767]], "relaxed_in": "r²SCAN", "starting_structure": "a calculated one from the Materials Project"}, "ground_state": {"method": "r²SCAN", "program": "our DFT code", "energy_above_hull_meV_per_atom": 55, "magnetic_order_without_4f_moments": "antiferromagnetic"}, "notes_on_the_results": {"notes": ["The numbers that follow are only as calculated, and are too unsure to count as results. The response to a field didn't converge with the k-points of our usual mesh, and a run on a finer one gave no result.", "Electronic permittivity ε∞, with the ions held: 6.50 in the plane of a and b and 6.99 along c, with a mean of 6.66. Well below the gap and above the vibrations, the mean gives a refractive index of 2.581, and the birefringence is 0.094, with the higher index for a field along c.", "Born charges in e, as means over directions: Er +3.96 (principal values +3.24, +3.75 and +4.91), Be +1.67 (principal values +1.47, +1.47 and +2.07), Cr +2.16 (principal values +1.40, +1.40 and +3.70), S1 −2.32, S2 −2.10 (principal values −2.85, −1.82 and −1.65), S3 −2.36 (principal values −2.97, −2.30 and −1.83).", "Where the gap without exact exchange is narrow or closed, as it is here, HSE06's electronic permittivity can be far off.", "The remaining notes are on the crystal's structure and ground state.", "Without a U, the gap in r²SCAN of a compound with moments on an open d shell can be several times too narrow."]}, "run_times": {"this_property": ["Our DFT code, HSE06 single point (24 atoms, 36 k-points, spin-polarised): 10 min on 16 vCPUs (AMD EPYC).", "Our DFT code, HSE06 DFPT permittivity and Born charges with their ground state (24 atoms, 36 k-points, spin-polarised): 8.3 h on 32 vCPUs (Intel Xeon).", "Our DFT code, PBEsol+U single point (24 atoms, 36 k-points, spin-polarised): 67 s on 4 vCPUs (AMD EPYC).", "Our DFT code, PBEsol+U single point (24 atoms, 112 k-points, spin-polarised): 45 s on 16 vCPUs (Intel Xeon).", "Our DFT code, PBEsol+U single point with band energies, 3 runs (24 atoms, 112 k-points, spin-polarised): from 30 s (bands at 9 k-points) to 1.8 min (bands at 59 k-points) on 16 vCPUs, summing to 3.3 min.", "Our DFT code, HSE06 DFPT permittivity and Born charges with their ground state, out of memory (24 atoms, 96 k-points, spin-polarised): 41 min on 32 vCPUs (Intel Xeon).", "Together these used 292 vCPU-hours."]}}